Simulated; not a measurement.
{"formula": "CuSi2P3", "space_group": "Cc", "property": "point defect", "of": {"defect": "interstitial P"}, "method": {"name": "HSE06 supercell at one k-point, with the atoms held where r²SCAN left them after a search in PBEsol, and corrected for its size", "program": "VASP 6.6.1, with our DFT code for the band gap and the permittivities, and pydefect 0.10.1 for the correction", "known_error": "This sort of defect wasn't checked systematically, but donors' levels deeper than 0.1 eV were 0.3 eV from measured ones on average, and anion vacancies' 0.5 eV."}, "notes": ["Charges from −1 to −3 were calculated, in a supercell of 48 atoms whose images lie 9.8 Å apart. There, at one mean-value k-point, away from Γ, VASP relaxed eight defect structures with PBEsol, and then, with r²SCAN, the best at each charge that the defect held. A relaxation stops, often at its first step in the second functional, once it is predicted to gain under 4 meV more in the first or 8 meV in the second, and that gain is counted. One that runs out of steps may have up to 50 meV left. The size correction (after Kumagai and Oba) uses a static permittivity of 12.4 to 13.1 by axis, from our DFT code's perturbation theory with r²SCAN. That functional gives this crystal a direct gap of only 0.52 eV, so the permittivity is a rough one, from a coarse k-mesh that avoids the points of high symmetry.", "VASP then ran HSE06 on one of the defect's structures and on the perfect cell, with the atoms held. Those are the states that were stable in r²SCAN or might become so, and the hybrid hasn't tested any other charge. The valence-band top is the perfect cell's highest level, moved by r²SCAN's step from its k-point to the true top, and the gap of 1.0 eV is HSE06's by our DFT code.", "Only its likeliest places were calculated, so a lower one may have been missed. Only the nearest neighbours are listed, so longer bonds may be left out."], "caution": "Some of these results are doubtful; see the notes after them.", "values": {"host_band_gap_eV": 0.98, "stable_charges": null, "transition_levels": [{"charges": "0/-1", "above_valence_band_eV": null, "below_conduction_band_eV": null}]}, "structure": {"cell": {"a": 6.383, "b": 11.104, "c": 6.389, "beta": 109.06}, "sites": [["Cu", "4a", 0, 0.0859, 0], ["Si", "4a", 0.0054, 0.249, 0.497], ["Si", "4a", 0.4834, 0.0824, 0.4958], ["P", "4a", 0.1176, 0.0832, 0.3729], ["P", "4a", 0.1245, 0.2526, 0.8769], ["P", "4a", 0.1267, 0.4183, 0.374]], "relaxed_in": "r²SCAN", "starting_structure": "a calculated one from the Alexandria database"}, "ground_state": {"method": "r²SCAN", "program": "our DFT code", "energy_above_hull_meV_per_atom": 0, "magnetic_order": "none"}, "notes_on_the_results": {"notes": ["The study in r²SCAN has these doubts. A separate search, for the crystal's doping limits, found this defect lower, with a formation energy at the valence-band top of 3.33 eV at a charge of +3, 3.31 eV at +2 and 3.23 eV at +1. So which charges are stable isn't settled, nor is any level or energy that this undercuts. The hybrid ran only on its structures, so a level beside a charge of +3, +2, +1, 0 and −1 isn't settled here either.", "As the Fermi level rises through the gap, the defect's charge seems to go from 0 to −1. (0/−1) is shallow: no supercell had that charge, and a hydrogen-like model with a calculated band mass of 0.55 free-electron masses binds it by roughly 0.046 eV. No positive state was found to be stable in the gap.", "Counting from the valence-band top, the study from r²SCAN's energies, in the same gap, has (0/−1) shallow, about 0.046 eV from the valence-band top by a hydrogen-like model. Not all of that study's levels are settled.", "At a charge of −1, it has 2 Si at 2.10 to 2.56 Å, 1 P at 2.11 Å and 1 Cu at 2.65 Å.", "No run was made at a charge of 0, so a deeper state there isn't ruled out. No run was made at a positive charge, since the search stops where PBEsol shows no level of the defect's own for more holes, so such a state isn't ruled out.", "The remaining notes are on the crystal's structure and ground state.", "At its size, the gap in r²SCAN is typically 20 to 40% too narrow, by our tests, and can be under half the real one."]}, "run_times": {"this_property": ["Our DFT code, r²SCAN single point (12 atoms, 36 k-points): 8 s on 4 vCPUs (AMD EPYC).", "Our DFT code, HSE06 single point with band energies (12 atoms, 80 k-points, bands at 4 k-points): 1.9 min on 16 vCPUs (AMD EPYC).", "Our DFT code, r²SCAN single point with band energies (12 atoms, 100 k-points, bands at 4 k-points): 13 s on 4 vCPUs (AMD EPYC).", "Our DFT code, r²SCAN DFPT permittivity and Born charges with their ground state (12 atoms, 36 k-points): 66 s on 16 vCPUs (AMD EPYC).", "Our DFT code, r²SCAN DFPT Γ-point phonons with their ground state (12 atoms, 36 k-points): 7.7 min on 16 vCPUs (AMD EPYC).", "pydefect, finite-size charge corrections, 11 runs: 2 to 3 s each on 4 vCPUs, summing to 24 s.", "Its runs, timed or not, include those on the perfect crystal, and the semilocal search for the defect's structures."]}}